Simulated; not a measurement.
{"formula": "HfTiSbP", "space_group": "P6_3mc", "property": "optical response and colour of a metal", "method": {"name": "r²SCAN", "program": "dft", "known_error": "In our tests on 21 metals, its reflectance near 633 nm missed the measured one by 4 percentage points in the median, but by 19 to 28 in copper, TiN and AuAl₂, and in an earlier test by 38 in VN."}, "notes": ["The spectrum is that of independent particles, without local fields or spin–orbit coupling. The free electrons' damping isn't calculated, but taken as 0.1 eV. The transitions between bands are smeared by 0.1 eV, and their lifetimes, which would smooth peaks and dips, are left out.", "A reflectance is a flat surface's at normal incidence, and the colour is that of its mirror reflection in daylight. They and ε are means over polarisations. The film is free-standing and has that mean ε, and the sunlight is AM1.5G. The sphere is far smaller than the wavelength, and a value for a range is a mean over photon energy. The dip is the lowest clear local minimum from 390 to 750 nm, and its place is only rough.", "The lowest plasmon is taken as the first energy at which ε₁ rises through zero with an ε₂ under 2, or under 5 if that zero is sharp. The strongest peak of energy loss can lie far higher. Over 8 eV ε₁ often grazes zero, so the plasmon can be many eV wide, and another zero could have counted. Its energy hasn't been tested against measurement."], "structure": {"cell": {"a": 3.725, "c": 12.836}, "sites": [["Hf", "2b", "1/3", "2/3", 0], ["Ti", "2b", "1/3", "2/3", 0.2968], ["Sb", "2b", "1/3", "2/3", 0.6547], ["P", "2a", 0, 0, 0.3917]], "relaxed_in": "r²SCAN", "starting_structure": "a calculated one from the Open Quantum Materials Database"}, "values": {"unscreened_plasma_energy_of_free_electrons_eV": 2.34, "least_unscreened_plasma_energy_over_polarisations_eV": 2.19, "polarisation_of_plasmon_and_onset": "none, as they are those of the mean ε", "lowest_plasmon_eV": 18.91, "interband_onset_eV": null, "reflectance_percent": {"450 nm": 45, "550 nm": 47, "633 nm": 47, "650 nm": 47}, "permittivity_at_633_nm": {"ε1": 5.7, "ε2": 17}, "dip_in_reflectance": {"wavelength_nm": 490, "reflectance_percent": 43}, "interband_ε2": {"0.5 eV": 57, "0.75 eV": 42, "1 eV": 35, "1.25 eV": 26, "1.5 eV": 19, "2 eV": 17, "3 eV": 19, "5 eV": 9.1}, "colour_CIELAB": {"L*": 74, "a*": 2, "b*": 2, "C*": 2}, "sunlight_absorbed_by_an_opaque_piece_percent": 48, "daylight_through_a_10_nm_film_percent": 27, "width_of_hyperbolic_range_eV": 0.0, "absorption_of_a_small_sphere_in_water_um2_per_um3": {"400 to 700 nm": 12, "700 to 1350 nm": 5.8}, "mean_interband_ε2_from_800_to_2500_nm": 34}, "ground_state": {"method": "r²SCAN", "program": "dft", "energy_above_hull_meV_per_atom": 2, "magnetic_order": "none"}, "notes_on_the_results": {"notes": ["The free electrons' plasma energy is 2.34 eV (2.4 across c and 2.2 along c). The mean ε₁ first rises through zero at 0.33 eV, but with an ε₂ of 88 that is too damped to count as a plasmon. The lowest zero that is sharp, or has little loss, is the plasmon at 18.91 eV.", "Up to 8 eV, the mean ε₂ of the transitions between bands has a local peak of 22 at 3.1 eV. It is already over 1 at 0.3 eV, the lowest energy that is looked at, so no onset is given. A clear window, in which it stays under 1 just above the plasmon, is looked for only where the plasmon lies under 5 eV.", "At 633 nm, depending on the polarisation, it reflects 45% across c and 52% along c, a contrast of 7 points.", "The absorption of a small sphere of it in water has no strong, clear peak between 0.5 and 5 eV, but rises to 52 μm² per μm³ by 5 eV. The sphere's plasmon needs ε₁ near −3.5 and a small ε₂.", "From 4.43 eV to 5.10 eV, ε₁ is negative for one polarisation and positive for another, and that is the widest of several such stretches. But to count as hyperbolic it has to be larger in size than ε₂ in both, and no such range is 0.05 eV wide. Within that stretch it comes nearest at 4.87 eV, where ε is −0.66 + 8.7i across c and 0.71 + 9.4i along c."]}, "run_times": {"this_property": ["r²SCAN single point with independent-particle optics (8 atoms, 576 k-points, 65 empty bands, k·p interpolation between the k-points): 46 min on 4 vCPUs (AMD EPYC)."]}}